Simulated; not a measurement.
{"formula": "Ca3Ag3Al", "space_group": "C2/m", "property": "surface energy and work function", "of": {"face": "(1 0 0)", "termination": "Ca, with Ag at 0.20 Å beneath it as cut"}, "method": {"name": "r²SCAN on a slab", "program": "dft", "known_error": "In our r²SCAN tests, work functions were 0.2 eV too low on average and up to 0.7 (37 faces of 16 crystals), and five elements' mean surface energies within 21% of measurement; compounds' are untested."}, "notes": ["The surface stress is rough: in our test on one face of a metal, it went from 0.8 to 1.9 N/m with the mesh and the thickness.", "The cut breaks 21.1 Ca–Ag (3.25 to 3.33 Å), 12.0 Ca–Ca (3.72 to 3.91 Å), 3.0 Ag–Ag (2.78 to 2.87 Å) and 3.0 Ca–Al (3.35 Å) bonds per nm², for the two new faces together.", "The slab is bare and stoichiometric. A learned potential (PET-OMat) chose its cut and starting positions, from which r²SCAN relaxed it. A reconstruction may have been missed, and no other thickness was tried."], "values": {"surface_energy_J_per_m2": 0.77, "work_function_eV": 2.88, "tensile_surface_stress_averaged_over_directions_N_per_m": -0.1, "outer_atoms_move_out_from_slab_middle_A": {"Ca": -0.15}}, "structure": {"cell": {"a": 11.355, "b": 4.405, "c": 15.071, "beta": 109.89}, "sites": [["Ca", "4i", 0.0234, 0, 0.3838], ["Ca", "4i", 0.1059, 0, 0.9212], ["Ca", "4i", 0.2454, 0, 0.2336], ["Ag", "4i", 0.3662, 0, 0.4567], ["Ag", "4i", 0.3914, 0, 0.9213], ["Ag", "4i", 0.4578, 0, 0.7582], ["Al", "4i", 0.2594, 0, 0.5921]], "relaxed_in": "r²SCAN", "starting_structure": "a calculated one from the Alexandria database", "slab": {"atoms": 28, "thickness_A": 10.7, "surface_cell": {"a": 4.41, "b": 15.07, "gamma": 90.0}}}, "ground_state": {"method": "r²SCAN", "program": "dft", "energy_above_hull_meV_per_atom": 33, "magnetic_order": "none"}, "notes_on_the_results": {"notes": ["Another cut of this face gives 0.84 J/m²."]}, "run_times": {"this_property": ["The learned potential PET-OMat, first guess at the structure, which DFT may not use (14 atoms): 11 s on 4 vCPUs (AMD EPYC).", "The learned potential PET-OMat, screening and relaxations of candidate slabs, 3 runs (at most 112 atoms): from 31 s (1 face) to 6.5 min (16 faces) on 16 vCPUs (AMD EPYC), summing to 8.5 min.", "r²SCAN relaxation in a fixed cell, 4 runs (cell with vacuum): from 63 s (14 atoms, 81 k-points, 3 steps) to 2.5 min (28 atoms, 27 k-points, 3 steps) on 16 vCPUs, summing to 7.5 min.", "r²SCAN single point, 7 runs: from 33 s (14 atoms, 676 k-points) to 1.8 min (14 atoms, 845 k-points) on 16 vCPUs (AMD EPYC), summing to 9.0 min.", "Together these used 6.7 vCPU-hours.", "These runs were for 4 cuts of its faces together."]}}